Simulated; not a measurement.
{"formula": "Zn2VO4", "space_group": "C2/m", "property": "electronic permittivity and Born charges", "method": {"name": "HSE06 perturbation theory, with the ions held, on the structure from r²SCAN+U (U = 1 eV on V), in its magnetic order", "program": "dft", "known_error": "In our tests of HSE06 on 15 magnetic insulators, beside four in which it gave no value or didn't finish, the electronic permittivity was typically 6% from the measured one, and no crystal's mean error was much over 10%, except in two compounds of Eu, whose values were 20 and 51% too high."}, "notes": ["The indices and the reflectance, at normal incidence, hold well below the gap and above the vibrations, and the polarisability is by Clausius and Mossotti's relation. A single permittivity is a mean over directions, and the single index and the reflectance follow from the mean electronic permittivity. The principal indices are listed lowest first, and the birefringence is their spread.", "Tensors have x along a and y in the plane of a and b, and a Born tensor is that of the atom at its site's listed position, with a row for each direction of the field. An element's sites are numbered in the structure's order.", "The structure's stability wasn't tested in HSE06.", "The remaining notes are on the crystal's structure and ground state.", "r²SCAN+U can choose the wrong magnetic order, or give one to a crystal that really has none.", "A U can give moments to a compound with one d electron that really has none, as it does the metal SrVO₃, and VO₂, whose ions really pair."], "caution": "Some of these results are doubtful; see the notes after them.", "structure": {"cell": {"a": 10.351, "b": 3.064, "c": 5.082, "beta": 114.78}, "sites": [["Zn", "4i", 0.3168, 0, 0.3391], ["V", "2a", 0, 0, 0], ["O", "4i", 0.1265, 0, 0.3917], ["O", "4i", 0.3902, 0, 0.0557]], "relaxed_in": "r²SCAN+U (U = 1 eV on V)", "starting_structure": "a calculated one from the Alexandria database"}, "values": {"electronic_permittivity": 5.05, "refractive_index": 2.25, "principal_refractive_indices": [2.106, 2.273, 2.356], "birefringence": 0.25, "reflectance_below_the_gap": 0.148, "electronic_polarisability_Å3_per_formula_unit": 10.0, "electronic_permittivity_tensor": [[4.54, 0, 0.32], [0, 5.17, 0], [0.32, 0, 5.45]], "born_charges_e": [{"site": "Zn", "mean": 2.4, "tensor": [[2.54, 0, -0.13], [0, 2.1, 0], [0.13, 0, 2.57]]}, {"site": "V", "mean": 5.5, "tensor": [[3.77, 0, 1.27], [0, 6.3, 0], [0.87, 0, 6.43]]}, {"site": "O1", "mean": -2.62, "tensor": [[-1.84, 0, -0.71], [0, -1.99, 0], [-0.94, 0, -4.02]]}, {"site": "O2", "mean": -2.54, "tensor": [[-2.58, 0, 0.2], [0, -3.26, 0], [0.38, 0, -1.76]]}]}, "ground_state": {"method": "r²SCAN+U", "program": "dft", "energy_above_hull_meV_per_atom": 73, "magnetic_order": "ferromagnetic"}, "notes_on_the_results": {"notes": ["Where the gap without exact exchange is narrow or closed, as it is here, HSE06's electronic permittivity can be far off.", "The remaining notes are on the crystal's structure and ground state.", "The crystal's relaxation moved far from the starting structure.", "Another structure of this formula, one from the Materials Project in space group Imma, lies 52 meV per atom below the crystal."]}, "run_times": {"this_property": ["HSE06 single point (7 atoms, 120 k-points, spin-polarised): 25 min on 16 vCPUs (AMD EPYC).", "HSE06 DFPT permittivity and Born charges with their ground state (7 atoms, 120 k-points, further k-points of its own for the field's response, spin-polarised): 82 s on 16 vCPUs (AMD EPYC).", "Together these used 7.1 vCPU-hours."]}}